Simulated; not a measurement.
{"formula": "Zr4As3", "space_group": "I-43d", "property": "electric field gradients and quadrupole couplings", "method": {"name": "r²SCAN", "program": "dft", "known_error": "In our tests on 74 crystals, 83 quadrupole couplings of various elements lay typically 10% from the measured ones, and within 25% four times in five, though small ones can be far off."}, "notes": ["The gradients are for atoms at rest. Vzz is the tensor's principal value of largest size. A coupling is the size of eQVzz/h, for the isotope's tabulated quadrupole moment Q (Stone, IAEA, INDC(NDS)-0833, 2021)."], "caution": "Some of these results are doubtful; see the notes after them.", "values": {"sites": {"Zr": {"Vzz_1e21_V_per_m2": 1.97, "asymmetry": 0.0, "isotope": "91Zr", "quadrupole_coupling_size_MHz": 8.4, "highest_NQR_line_MHz": 2.52}, "As": {"Vzz_1e21_V_per_m2": 8.1, "asymmetry": 0.0, "Vzz_axis": "along ⟨100⟩", "isotope": "75As", "quadrupole_coupling_size_MHz": 60.9, "highest_NQR_line_MHz": 30.4}}}, "structure": {"cell": {"a": 8.162}, "sites": [["Zr", "16c", 0.0693, 0.0693, 0.0693], ["As", "12a", 0.375, 0, 0.25]], "relaxed_in": "r²SCAN", "starting_structure": "a calculated one, made by putting other elements into a structure from the Materials Project or the Crystallography Open Database and relaxing it with the learned potential PET-OMat"}, "ground_state": {"method": "r²SCAN", "program": "dft", "energy_above_hull_meV_per_atom": 62, "magnetic_order": "none"}, "notes_on_the_results": {"notes": ["Among the atoms of As, Vzz lies along 3 different directions.", "By Löwdin's projections, As's p orbital along the axis of Vzz holds 1.25 electrons, and the two across it 1.30 each on average. These counts move charge from anions to cations, so they compare only between sites with like neighbours, and to about 0.03 electron. In our tests an imbalance of under 0.2 electron followed the gradient poorly.", "At Zr, a coarser mesh of k-points may change the gradient by up to a quarter, or by 0.04 × 10²¹ V/m² where it is small."]}, "run_times": {"this_property": ["r²SCAN single point with electric field gradients, 2 runs (14 atoms): 32 s (7×7×7 k-mesh) and 50 s (9×9×9 k-mesh) on 4 vCPUs (Intel Xeon).", "r²SCAN single point (14 atoms, 7×7×7 k-mesh): 37 s on 4 vCPUs (Intel Xeon).", "Together these used 7.9 vCPU-minutes."]}}